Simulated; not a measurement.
{"formula": "Pd2CrSe2", "space_group": "Ibam", "property": "electric field gradients and quadrupole couplings", "method": {"name": "r²SCAN", "program": "dft", "known_error": "In our tests on 74 crystals, none a known magnet or with a U, 83 quadrupole couplings lay typically 10% from the measured ones, but small ones can be far off, and in four salts with nearly degenerate d orbitals Fe's Mössbauer splittings were mostly 1.6 to 3 times too large."}, "notes": ["The gradients are for atoms at rest. Vzz is the tensor's principal value of largest size. A coupling is the size of eQVzz/h, for the isotope's tabulated quadrupole moment Q (Stone, IAEA, INDC(NDS)-0833, 2021).", "The gradients are those of the magnetic state, whose order, uneven filling of the orbitals or slight distortion can give a site a gradient or an asymmetry that the structure's symmetry forbids. Where it makes a site's atoms differ, the largest is given. An NQR line leaves out the hyperfine field of that order, which would split it.", "The remaining notes are on the crystal's structure and ground state.", "r²SCAN can give a metal moments that are too large, or that the real one lacks, and can choose the wrong order."], "caution": "Some of these results are doubtful; see the notes after them.", "values": {"sites": {"Pd": {"Vzz_1e21_V_per_m2": null}, "Cr": {"Vzz_1e21_V_per_m2": -1.91, "asymmetry": 0.99, "isotope": "53Cr", "quadrupole_coupling_size_MHz": 6.92, "highest_NQR_line_MHz": 3.98}, "Se": {"Vzz_1e21_V_per_m2": 10.6, "asymmetry": 0.38}}}, "structure": {"cell": {"a": 6.003, "b": 10.73, "c": 5.29}, "sites": [["Pd", "8j", 0.1236, 0.3928, 0], ["Cr", "4a", 0, 0, 0.25], ["Se", "8j", 0.2144, 0.1497, 0]], "relaxed_in": "r²SCAN", "starting_structure": "a calculated one from the Alexandria database"}, "ground_state": {"method": "r²SCAN", "program": "dft", "energy_above_hull_meV_per_atom": 196, "magnetic_order": "antiferromagnetic"}, "notes_on_the_results": {"notes": ["In 10²¹ V/m², Vzz comes out as −3.9 (asymmetry 0.56) at Pd. That isn't given as a value, since it's what is left of large parts that cancel, on which our codes have disagreed.", "By Löwdin's projections, Cr's d orbitals hold 5.03 electrons, and dxy + dx²−y² − (dxz + dyz)/2 − dz² is −0.08, with z along the axis of Vzz. These counts move charge from anions to cations, so they compare only between sites with like neighbours, and to about 0.03 electron. A positive imbalance makes Vzz more positive, but uneven p orbitals, which aren't counted, often outweigh it.", "At Se, a coarser mesh of k-points may change the gradient by up to a quarter, or by 0.04 × 10²¹ V/m² where it is small.", "Where the asymmetry is near 1, Vzz's sign and axis say little."]}, "run_times": {"this_property": ["r²SCAN single point with electric field gradients, 2 runs (10 atoms, spin-polarised): 91 s (1,152 k-points) and 3.7 min (2,400 k-points) on 16 vCPUs (AMD EPYC).", "r²SCAN single point (10 atoms, 576 k-points, spin-polarised): 96 s on 16 vCPUs (AMD EPYC).", "Together these used 1.8 vCPU-hours."]}}